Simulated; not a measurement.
{"material": "PbTiO₃/K₀.₅Na₀.₅NbO₃ on KNbO₃(001)", "family": "junctions of perovskite oxides", "design": {"substrate": "KNbO3", "face": "001", "first": "PbTiO3", "second": "K0.5Na0.5NbO3"}, "junction": "PbTiO₃/K₀.₅Na₀.₅NbO₃ on KNbO₃(001)", "structure": "perovskite", "substrate": "KNbO₃", "face": "(001)", "method": {"program": "dft", "version": "0.2.0 for most permittivities and relaxations of superlattices", "settings": "PAW at 520 eV. Each layer is relaxed in r²SCAN as a strained bulk crystal. Its band edges are those of a dielectric-dependent hybrid, which is PBE0 with its share of exact exchange set once to the inverse of the layer's electronic permittivity in r²SCAN. r²SCAN adds the shifts from a finer k-mesh and from spin–orbit coupling. The potentials at the atoms of an r²SCAN superlattice line up the two layers, whose middles are held while the interfaces relax, and the barriers are the mean of its two interfaces'."}, "check_against_measurements": {"summary": "The barrier for holes was compared with five measured junctions (Schafranek et al., 2011; Treske et al., 2015; Baniecki et al., 2017; Kim et al., 2019; Hoffmann et al., 2026), which are too few for a verdict. Two of the five are photoemission values that their authors think 0.3 and 0.4 eV too small, and two more junctions were left out since laboratories disagree. Its mean error was 0.58 eV in a value, more than the measured values' mean size of 0.34 eV, and 0.43 eV in a change between two junctions, which beats predicting no change (0.73 eV) only through one of the five. Two barriers calculated as 1.1 eV were measured as 0.16 and 0.30 eV, and one calculated as −0.54 eV as 0.15 eV. HSE06, which hadn't been chosen beforehand, did better on the same five, with 0.37 eV in a value and 0.16 eV in a change. The barrier for electrons did worse than predicting no change, with a mean error of 1.2 eV on six junctions, whose values were derived from valence offsets and gaps, or from tunnelling fits that their authors call underestimates (Kim et al., 2017 and 2019; Cho et al., 2021). Alloys and the gaps are unchecked.", "properties": {"barrier for holes": {"bar": "missed, with too few cases, an error in a change of 0.43 eV, against a bar of 0.35 and 0.73 for predicting no change, and an error in a value of 0.58 eV, against a bar of 0.17", "least_change_taken_as_resolved": "0.75 eV"}}, "failed": {"barrier for electrons": "an error in a change of 0.83 eV, against a bar of 0.13 and 0.27 for predicting no change"}}, "warnings": "An alloy is one small ordered cell, the interfaces are undoped, and the atoms don't vibrate. Whether a layer could be grown, or would relax its strain, separate or take another structure, is untested. Each bulk layer keeps a centre of inversion, so a ferroelectric is calculated unpolarised. The superlattice's free planes can polarise. In five junctions with a titanate, barring their moves in the plane changed the r²SCAN line-up by up to 0.05 eV. Relaxed in the DFT code's r²SCAN, eleven alloys' lattice constants lay from 0.1% below to 0.8% above the interpolated ones, so an alloy's strains can be out by that much. Two B cations in equal amounts are in rock-salt order, whose gap may be far from a random alloy's. The layers share an AO plane at one interface and a BO₂ plane at the other, and the barriers are the mean of the two. Those planes leave no charge even where the cations' valences differ, so any electron gas is left out.", "definitions": "The barrier for electrons is the second layer's conduction edge less the first's, and that for holes is the first's valence edge less the second's. Of the four methods, the last is the result, and the only one that the check against measurements speaks of. The substrate only sets the lattice in the plane. Strain is positive under tension, against a lattice that in an alloy is interpolated linearly between calculated ones.", "barriers_from_the_first_layer_into_the_second_eV": {"r²SCAN": {"electrons": -0.386, "holes": 0.607}, "HSE06": {"electrons": -0.617, "holes": 0.9}, "dielectric-dependent hybrid": {"electrons": -0.401, "holes": 1.009}, "that hybrid with spin–orbit coupling": {"electrons": -0.403, "holes": 0.998}}, "calculated_alignment": "staggered (type II)", "layers": [{"material": "PbTiO₃", "is_an_ordered_model_of_an_alloy": false, "strains_along_the_cell_vectors_in_the_plane_percent": [1.58, 1.58], "principal_strains_in_the_plane_percent": [1.58, 1.58], "strain_along_the_growth_percent": -1.33, "mean_bonds_A": {"Ti–O": 1.983}, "mean_B_O_B_angles_degrees": {"in the plane": 173.4, "across the plane": 171.2}, "electronic_permittivity_r2scan": 7.62, "share_of_exact_exchange": 0.131, "orbitals_of_the_edges_r2scan": {"valence": {"O 2p": 0.74, "Pb 6s": 0.258}, "conduction": {"Ti 3d": 0.997}}, "gap_eV": {"r²SCAN": 1.754, "HSE06": 2.573, "dielectric-dependent hybrid": 2.387, "that hybrid with spin–orbit coupling": 2.359}, "structure_before_relaxing_A": {"symbols": ["O", "O", "O", "O", "O", "O", "O", "O", "O", "O", "O", "O", "Ti", "Ti", "Ti", "Ti", "Pb", "Pb", "Pb", "Pb"], "cell": [[5.652, 0.0, 0.0], [0.0, 5.652, 0.0], [0.0, 0.0, 7.795259]], "positions": [[1.2717, 1.5543, -0.194874], [4.0977, 1.2717, 0.194874], [1.5543, 4.3803, -0.194874], [4.3803, 4.0977, 0.194874], [0.282611, 0.0, 1.948815], [2.543389, 2.826, 1.948815], [1.2717, 1.5543, 4.092503], [4.0977, 1.2717, 3.702756], [1.5543, 4.3803, 4.092503], [4.3803, 4.0977, 3.702756], [-0.282611, 0.0, 5.846444], [3.108611, 2.826, 5.846444], [0.0, 0.0, 0.0], [2.826, 2.826, 0.0], [0.0, 0.0, 3.897629], [2.826, 2.826, 3.897629], [2.826, 0.0, 1.948815], [0.0, 2.826, 1.948815], [2.826, 0.0, 5.846444], [0.0, 2.826, 5.846444]]}, "structure_after_relaxing_A": {"symbols": ["O", "O", "O", "O", "O", "O", "O", "O", "O", "O", "O", "O", "Ti", "Ti", "Ti", "Ti", "Pb", "Pb", "Pb", "Pb"], "cell": [[5.652, 0.0, 0.0], [0.0, 5.652, 0.0], [0.0, 0.0, 7.764643]], "positions": [[1.412213, 1.413779, 7.649883], [4.238213, 1.412221, 0.11476], [1.413787, 4.239779, 7.649883], [4.239787, 4.238221, 0.11476], [0.149241, -1.6e-05, 1.941161], [2.676759, 2.825984, 1.941161], [1.412213, 1.413779, 3.997082], [4.238213, 1.412221, 3.767561], [1.413787, 4.239779, 3.997082], [4.239787, 4.238221, 3.767561], [5.502759, 1.6e-05, 5.823482], [2.975241, 2.826016, 5.823482], [-0.0, -0.0, -0.0], [2.826, 2.826, -0.0], [0.0, -0.0, 3.882322], [2.826, 2.826, 3.882322], [2.847763, 0.00017, 1.941161], [-0.021763, 2.82617, 1.941161], [2.804237, -0.00017, 5.823482], [0.021763, 2.82583, 5.823482]]}}, {"material": "K₀.₅Na₀.₅NbO₃", "is_an_ordered_model_of_an_alloy": true, "strains_along_the_cell_vectors_in_the_plane_percent": [1.44, 1.44], "principal_strains_in_the_plane_percent": [1.44, 1.44], "strain_along_the_growth_percent": 0.58, "mean_bonds_A": {"Nb–O": 1.993}, "mean_B_O_B_angles_degrees": {"in the plane": 179.0, "across the plane": 180.0}, "electronic_permittivity_r2scan": 5.62, "share_of_exact_exchange": 0.178, "orbitals_of_the_edges_r2scan": {"valence": {"O 2p": 1.0}, "conduction": {"Nb 4d": 0.999}}, "gap_eV": {"r²SCAN": 1.975, "HSE06": 2.856, "dielectric-dependent hybrid": 2.994, "that hybrid with spin–orbit coupling": 2.953}, "structure_before_relaxing_A": {"symbols": ["O", "O", "O", "O", "O", "O", "O", "O", "O", "O", "O", "O", "Nb", "Nb", "Nb", "Nb", "K", "Na", "K", "Na"], "cell": [[5.652, 0.0, 0.0], [0.0, 5.652, 0.0], [0.0, 0.0, 7.812888]], "positions": [[1.2717, 1.5543, -0.195322], [4.0977, 1.2717, 0.195322], [1.5543, 4.3803, -0.195322], [4.3803, 4.0977, 0.195322], [0.2826, 0.0, 1.953222], [2.5434, 2.826, 1.953222], [1.2717, 1.5543, 4.101766], [4.0977, 1.2717, 3.711122], [1.5543, 4.3803, 4.101766], [4.3803, 4.0977, 3.711122], [-0.2826, 0.0, 5.859666], [3.1086, 2.826, 5.859666], [0.0, 0.0, 0.0], [2.826, 2.826, 0.0], [0.0, 0.0, 3.906444], [2.826, 2.826, 3.906444], [2.826, 0.0, 1.953222], [0.0, 2.826, 1.953222], [2.826, 0.0, 5.859666], [0.0, 2.826, 5.859666]]}, "structure_after_relaxing_A": {"symbols": ["O", "O", "O", "O", "O", "O", "O", "O", "O", "O", "O", "O", "Nb", "Nb", "Nb", "Nb", "K", "Na", "K", "Na"], "cell": [[5.652, 0.0, 0.0], [0.0, 5.652, 0.0], [0.0, 0.0, 7.926083]], "positions": [[1.400888, 1.425095, 7.926078], [4.251578, 1.425562, -4.8e-05], [1.400422, 4.226438, 7.92613], [4.251112, 4.226905, 5e-06], [0.000122, -0.000336, 1.981521], [2.826042, 2.826269, 1.981521], [1.400888, 1.425095, 3.963046], [4.251578, 1.425562, 3.963089], [1.400422, 4.226438, 3.962994], [4.251112, 4.226905, 3.963037], [5.651878, 0.000336, 5.944562], [2.825958, 2.825731, 5.944562], [-0.0, 0.0, 0.0], [2.826, 2.826, 0.0], [-0.0, 0.0, 3.963041], [2.826, 2.826, 3.963041], [2.826135, 9.2e-05, 1.981521], [0.000722, 2.825612, 1.981521], [2.825865, -9.2e-05, 5.944562], [-0.000722, 2.826388, 5.944562]]}}], "superlattice": {"thicknesses_A": {"K₀.₅Na₀.₅NbO₃": 21.8, "PbTiO₃": 25.2}, "atoms_held": [1, 3, 6, 8, 11, 14, 17, 20, 23, 26, 29, 31, 34, 36, 39, 42, 45, 48, 51, 53, 56, 59, 63, 66, 70, 73, 76, 79, 82, 85, 89, 92, 95, 98, 102, 105, 108, 111, 115, 118], "structure_before_relaxing_A": {"symbols": ["O", "O", "O", "O", "O", "O", "O", "O", "O", "O", "O", "O", "O", "O", "O", "O", "O", "O", "O", "O", "O", "O", "O", "O", "O", "O", "O", "O", "O", "O", "O", "O", "O", "Nb", "Nb", "Nb", "Nb", "Nb", "Nb", "Nb", "Nb", "Nb", "Nb", "Nb", "K", "K", "K", "Na", "Na", "Na", "K", "K", "Na", "Na", "Na", "O", "O", "O", "O", "O", "O", "O", "O", "O", "O", "O", "O", "O", "O", "O", "O", "O", "O", "O", "O", "O", "O", "O", "O", "O", "O", "O", "O", "O", "O", "O", "O", "O", "O", "O", "O", "O", "O", "O", "Ti", "Ti", "Ti", "Ti", "Ti", "Ti", "Ti", "Ti", "Ti", "Ti", "Ti", "Ti", "Ti", "Pb", "Pb", "Pb", "Pb", "Pb", "Pb", "Pb", "Pb", "Pb", "Pb", "Pb", "Pb", "Pb"], "cell": [[5.652, 0.0, 0.0], [0.0, 5.652, 0.0], [0.0, 0.0, 47.031818]], "positions": [[1.400888, 1.425095, 47.031813], [1.400888, 1.425095, 7.926078], [1.400888, 1.425095, 15.852161], [4.251578, 1.425562, 7.926035], [4.251578, 1.425562, 15.852118], [1.400422, 4.226438, 4.7e-05], [1.400422, 4.226438, 7.92613], [1.400422, 4.226438, 15.852213], [4.251112, 4.226905, 7.926088], [4.251112, 4.226905, 15.852171], [0.000122, 5.651664, 1.981521], [0.000122, 5.651664, 9.907604], [0.000122, 5.651664, 17.833687], [2.826042, 2.826269, 1.981521], [2.826042, 2.826269, 9.907604], [2.826042, 2.826269, 17.833687], [1.400888, 1.425095, 3.963046], [1.400888, 1.425095, 11.889129], [1.400888, 1.425095, 19.815212], [4.251578, 1.425562, 3.963089], [4.251578, 1.425562, 11.889172], [4.251578, 1.425562, 19.815255], [1.400422, 4.226438, 3.962994], [1.400422, 4.226438, 11.889077], [1.400422, 4.226438, 19.81516], [4.251112, 4.226905, 3.963037], [4.251112, 4.226905, 11.88912], [4.251112, 4.226905, 19.815203], [5.651878, 0.000336, 5.944562], [5.651878, 0.000336, 13.870645], [2.825958, 2.825731, 5.944562], [2.825958, 2.825731, 13.870645], [2.825958, 2.825731, 21.796728], [-0.0, -0.0, 0.0], [-0.0, -0.0, 7.926083], [-0.0, -0.0, 15.852166], [2.826, 2.826, 7.926083], [2.826, 2.826, 15.852166], [-0.0, -0.0, 3.963041], [-0.0, -0.0, 11.889124], [-0.0, -0.0, 19.815207], [2.826, 2.826, 3.963041], [2.826, 2.826, 11.889124], [2.826, 2.826, 19.815207], [2.826135, 9.2e-05, 1.981521], [2.826135, 9.2e-05, 9.907604], [2.826135, 9.2e-05, 17.833687], [0.000722, 2.825612, 1.981521], [0.000722, 2.825612, 9.907604], [0.000722, 2.825612, 17.833687], [2.825865, 5.651908, 5.944562], [2.825865, 5.651908, 13.870645], [5.651278, 2.826388, 5.944562], [5.651278, 2.826388, 13.870645], [5.651278, 2.826388, 21.796728], [1.412213, 1.413779, 23.623129], [1.412213, 1.413779, 31.387772], [1.412213, 1.413779, 39.152415], [4.238213, 1.412221, 23.852649], [4.238213, 1.412221, 31.617292], [4.238213, 1.412221, 39.381935], [4.238213, 1.412221, 0.11476], [1.413787, 4.239779, 23.623129], [1.413787, 4.239779, 31.387772], [1.413787, 4.239779, 39.152415], [4.239787, 4.238221, 23.852649], [4.239787, 4.238221, 31.617292], [4.239787, 4.238221, 39.381935], [4.239787, 4.238221, 0.11476], [0.149241, 5.651984, 25.67905], [0.149241, 5.651984, 33.443693], [0.149241, 5.651984, 41.208336], [2.676759, 2.825984, 25.67905], [2.676759, 2.825984, 33.443693], [2.676759, 2.825984, 41.208336], [1.412213, 1.413779, 27.734971], [1.412213, 1.413779, 35.499614], [1.412213, 1.413779, 43.264257], [4.238213, 1.412221, 27.50545], [4.238213, 1.412221, 35.270093], [4.238213, 1.412221, 43.034736], [1.413787, 4.239779, 27.734971], [1.413787, 4.239779, 35.499614], [1.413787, 4.239779, 43.264257], [4.239787, 4.238221, 27.50545], [4.239787, 4.238221, 35.270093], [4.239787, 4.238221, 43.034736], [5.502759, 1.6e-05, 21.796728], [5.502759, 1.6e-05, 29.561371], [5.502759, 1.6e-05, 37.326014], [5.502759, 1.6e-05, 45.090657], [2.975241, 2.826016, 29.561371], [2.975241, 2.826016, 37.326014], [2.975241, 2.826016, 45.090657], [-0.0, -0.0, 23.737889], [-0.0, -0.0, 31.502532], [-0.0, -0.0, 39.267175], [2.826, 2.826, 23.737889], [2.826, 2.826, 31.502532], [2.826, 2.826, 39.267175], [2.826, 2.826, -0.0], [-0.0, -0.0, 27.620211], [-0.0, -0.0, 35.384854], [-0.0, -0.0, 43.149497], [2.826, 2.826, 27.620211], [2.826, 2.826, 35.384854], [2.826, 2.826, 43.149497], [2.847763, 0.00017, 25.67905], [2.847763, 0.00017, 33.443693], [2.847763, 0.00017, 41.208336], [5.630237, 2.82617, 25.67905], [5.630237, 2.82617, 33.443693], [5.630237, 2.82617, 41.208336], [2.804237, 5.65183, 21.796728], [2.804237, 5.65183, 29.561371], [2.804237, 5.65183, 37.326014], [2.804237, 5.65183, 45.090657], [0.021763, 2.82583, 29.561371], [0.021763, 2.82583, 37.326014], [0.021763, 2.82583, 45.090657]]}, "structure_after_relaxing_A": {"symbols": ["O", "O", "O", "O", "O", "O", "O", "O", "O", "O", "O", "O", "O", "O", "O", "O", "O", "O", "O", "O", "O", "O", "O", "O", "O", "O", "O", "O", "O", "O", "O", "O", "O", "Nb", "Nb", "Nb", "Nb", "Nb", "Nb", "Nb", "Nb", "Nb", "Nb", "Nb", "K", "K", "K", "Na", "Na", "Na", "K", "K", "Na", "Na", "Na", "O", "O", "O", "O", "O", "O", "O", "O", "O", "O", "O", "O", "O", "O", "O", "O", "O", "O", "O", "O", "O", "O", "O", "O", "O", "O", "O", "O", "O", "O", "O", "O", "O", "O", "O", "O", "O", "O", "O", "Ti", "Ti", "Ti", "Ti", "Ti", "Ti", "Ti", "Ti", "Ti", "Ti", "Ti", "Ti", "Ti", "Pb", "Pb", "Pb", "Pb", "Pb", "Pb", "Pb", "Pb", "Pb", "Pb", "Pb", "Pb", "Pb"], "cell": [[5.652, 0.0, 0.0], [0.0, 5.652, 0.0], [0.0, 0.0, 47.031818]], "positions": [[1.476924, 1.414715, 47.023601], [1.400888, 1.425095, 7.926078], [1.431713, 1.416015, 15.84702], [4.251578, 1.425562, 7.926035], [4.286979, 1.432811, 15.850424], [1.474926, 4.23585, -0.008439], [1.400422, 4.226438, 7.92613], [1.424898, 4.226195, 15.847853], [4.251112, 4.226905, 7.926088], [4.280431, 4.224138, 15.848815], [0.059877, 5.651368, 2.015579], [0.000122, 5.651664, 9.907604], [0.001185, 5.648643, 17.828266], [2.863069, 2.826737, 2.003233], [2.826042, 2.826269, 9.907604], [2.818011, 2.823283, 17.82421], [1.422398, 1.416646, 3.998237], [1.400888, 1.425095, 11.889129], [1.323977, 1.476744, 19.802884], [4.280907, 1.426373, 3.963474], [4.251578, 1.425562, 11.889172], [4.162922, 1.357933, 19.800114], [1.418305, 4.23212, 3.997486], [1.400422, 4.226438, 11.889077], [1.415351, 4.266041, 19.814964], [4.277045, 4.230564, 3.963589], [4.251112, 4.226905, 11.88912], [4.255815, 4.19459, 19.788447], [5.653932, -0.000254, 5.956057], [5.651878, 0.000336, 13.870645], [2.888654, 2.826397, 5.949879], [2.825958, 2.825731, 13.870645], [2.783495, 2.815588, 21.761123], [-0.122444, 0.000612, 0.097543], [0.0, 0.0, 7.926083], [-0.121186, -0.00084, 15.847314], [2.826, 2.826, 7.926083], [2.69934, 2.823547, 15.851298], [-0.145521, 0.001168, 4.003517], [0.0, 0.0, 11.889124], [0.15138, 0.009073, 19.803375], [2.657609, 2.826514, 3.953608], [2.826, 2.826, 11.889124], [2.968284, 2.824103, 19.812028], [2.757328, 0.000884, 1.998767], [2.826135, 9.2e-05, 9.907604], [2.832795, -0.004147, 17.817618], [-0.301798, 2.831253, 2.019853], [0.000722, 2.825612, 9.907604], [0.003363, 2.83485, 17.788032], [2.785081, 5.652202, 5.964404], [2.825865, 5.651908, 13.870645], [5.483833, 2.827566, 5.981928], [5.651278, 2.826388, 13.870645], [5.941025, 2.842776, 21.866719], [1.342398, 1.418421, 23.694152], [1.412213, 1.413779, 31.387772], [1.492683, 1.408585, 39.189943], [4.14302, 1.386441, 23.719888], [4.238213, 1.412221, 31.617292], [4.317345, 1.418566, 39.334029], [4.309725, 1.433467, 0.044848], [1.35955, 4.24006, 23.692642], [1.413787, 4.239779, 31.387772], [1.491791, 4.242856, 39.189392], [4.16177, 4.242538, 23.713715], [4.239787, 4.238221, 31.617292], [4.315852, 4.235591, 39.333245], [4.308562, 4.220654, 0.044811], [-0.081329, 5.647469, 25.660473], [0.149241, 5.651984, 33.443693], [0.168555, 5.651461, 41.218512], [2.68806, 2.826744, 25.658093], [2.676759, 2.825984, 33.443693], [2.905044, 2.826678, 41.216307], [1.33285, 1.418023, 27.658131], [1.412213, 1.413779, 35.499614], [1.512798, 1.391963, 43.186097], [4.15821, 1.394468, 27.567057], [4.238213, 1.412221, 35.270093], [4.334644, 1.423257, 43.138193], [1.336382, 4.23046, 27.665804], [1.413787, 4.239779, 35.499614], [1.5105, 4.25711, 43.187408], [4.160752, 4.249358, 27.572536], [4.239787, 4.238221, 35.270093], [4.333184, 4.231024, 43.138751], [5.526081, -0.00357, 21.761531], [5.47984, -0.002458, 29.556886], [5.502759, 1.6e-05, 37.326014], [5.757785, 0.000189, 45.099159], [2.839465, 2.812481, 29.554217], [2.975241, 2.826016, 37.326014], [2.97067, 2.825951, 45.113948], [0.198267, -0.000258, 23.715469], [0.0, 0.0, 31.502532], [-0.147278, -0.000126, 39.264743], [2.977637, 2.831272, 23.711588], [2.826, 2.826, 31.502532], [2.703848, 2.825874, 39.264214], [2.651438, 2.825998, 0.091005], [0.154922, 0.000422, 27.619071], [0.0, 0.0, 35.384854], [-0.148531, 0.000212, 43.140362], [2.999269, 2.828555, 27.609241], [2.826, 2.826, 35.384854], [2.666099, 2.825516, 43.187651], [3.126045, 0.002229, 25.684624], [2.847763, 0.00017, 33.443693], [2.568745, -0.000155, 41.218822], [5.939793, 2.821995, 25.622423], [5.630237, 2.82617, 33.443693], [5.364248, 2.82575, 41.214097], [3.085292, 5.664059, 21.942888], [2.999257, 5.671407, 29.556355], [2.804237, 5.65183, 37.326014], [2.561734, 5.651196, 45.091747], [0.226485, 2.838112, 29.563047], [0.021763, 2.82583, 37.326014], [-0.281706, 2.82678, 45.112879]]}}, "run_times": ["r²SCAN relaxation of a strained layer in the DFT code, 4 runs (20 atoms): 24 to 66 s each on 16 vCPUs (AMD EPYC, Intel Xeon).", "r²SCAN bands and permittivity of a strained layer in the DFT code, 2 runs (20 atoms): 57 to 145 s each on 16 vCPUs (AMD EPYC, Intel Xeon).", "r²SCAN, HSE06, dielectric-dependent hybrid and spin–orbit levels of a strained layer in the DFT code, 2 runs (20 atoms): 101 to 149 s each on 16 vCPUs (AMD EPYC, Intel Xeon).", "r²SCAN relaxation of the superlattice (120 atoms): 601 s on 16 vCPUs (Intel Xeon)."]}